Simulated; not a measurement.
{"formula": "RhPd5Au6", "space_group": "Immm", "property": "Bader charges", "method": {"name": "r²SCAN, with Bader's analysis of the density", "program": "our DFT code", "known_error": "In our tests on over 100 crystals, our DFT code's and VASP's mean charges of an element differed by 0.01 e in the median, and by about 0.3 e at most, in perchlorates, where our DFT code's match a calculation with all the electrons."}, "notes": ["A Bader charge is not an oxidation state: in a salt it's usually smaller, and in an alloy it also counts how the atoms share the space.", "Our own script averages the atoms' charges, and gives any maximum of the density on a bond between two like atoms of a non-metal or metalloid to those atoms.", "Electrons between the atoms, as in an electride, count as an atom's unless the density has a maximum there.", "The values leave out spin–orbit coupling.", "The remaining notes are on the crystal's structure and ground state.", "The magnetic orders were compared without spin–orbit coupling, which is strong on Rh, and can change which is lowest.", "r²SCAN can give a metal moments that are too large, or that the real one lacks, and can choose the wrong order."], "structure": {"cell": {"a": 4.023, "b": 7.936, "c": 12.092}, "sites": [["Rh", "2a", 0, 0, 0], ["Pd", "2d", 0.5, 0, 0.5], ["Pd", "4i", 0, 0, 0.333], ["Pd", "4j", 0.5, 0, 0.1645], ["Au", "4h", 0, 0.2497, 0.5], ["Au", "8l", 0, 0.2496, 0.1664]], "relaxed_in": "r²SCAN", "starting_structure": "a calculated one from the Alexandria database"}, "values": {"mean_charges_e": {"Rh": 0.22, "Pd": 0.06, "Au": -0.09}, "mean_basin_volumes_Å3": {"Rh": 15.0, "Pd": 15.1, "Au": 17.1}}, "ground_state": {"method": "r²SCAN", "program": "our DFT code", "energy_above_hull_meV_per_atom": 74, "magnetic_order": "ferromagnetic"}, "run_times": {"this_property": ["Our DFT code, r²SCAN single point with Bader charges (12 atoms, 576 k-points, spin-polarised): 99 s on 16 vCPUs (Intel Xeon)."]}}